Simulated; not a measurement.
{"formula": "Y3AuIn2", "space_group": "P4/mmm", "property": "relaxed structure and formation energy", "method": {"name": "r²SCAN", "program": "our DFT code", "known_error": "On alloys and other crystals with few anions or none in our tests, it missed measured formation enthalpies by 0.05 eV per atom and volumes by 1.5% on average. Its competing phases and elements may have used any of our builds. Put on one zero, their energies agreed within 0.13 meV per atom in nine of ten, but about one magnetic run in fifty ended in another state."}, "notes": ["A learned potential took the relaxation's first steps, and DFT finished it. No distortion of lower symmetry was looked for, except any that an order of spins or orbitals brings, so the crystal may be unstable against one.", "The values with spin–orbit coupling rest on a further run, with no atom moved. All the others leave it out. In our tests on six compounds, our DFT code and VASP differed by 0.01 eV per atom on average in the coupling's effect on the formation energy.", "The hull is built from a list of measured and predicted phases of these elements, in the same method. Most of those were relaxed by a learned potential and then loosely by DFT, which in a few left the potential's cell as it was.", "In our tests the cohesive energies of 22 transition metals missed by 0.4 eV per atom on average, and a compound carries its elements' errors in proportion.", "The states at the Fermi level are averaged over about 0.1 eV.", "A label such as Y1 counts that element's sites, in the structure's order.", "The formation energy is relative to hcp Y (ferromagnetic in r²SCAN, unlike the real metal; the moments lower that metal by about 40 meV per Y atom), fcc Au and tetragonal In.", "Our list of phases has no other structure of this formula, so none was compared."], "structure": {"cell": {"a": 3.585, "c": 11.864}, "sites": [["Y", "1a", 0, 0, 0], ["Y", "2g", 0, 0, 0.3504], ["Au", "1d", 0.5, 0.5, 0.5], ["In", "2h", 0.5, 0.5, 0.1748]], "relaxed_in": "r²SCAN", "before_relaxation": {"source": "a calculated one from the Alexandria database", "space_group": "P4/mmm", "cell": {"a": 3.571, "c": 12.097}, "sites": [["Y", "1a", 0, 0, 0], ["Y", "2g", 0, 0, 0.3505], ["Au", "1d", 0.5, 0.5, 0.5], ["In", "2h", 0.5, 0.5, 0.1748]]}}, "values": {"formation_energy_eV_per_atom": -0.713, "energy_above_hull_meV_per_atom": 29, "cohesive_energy_eV_per_atom": 4.14, "band_gap_eV": 0.0, "states_at_fermi_level_per_eV_per_atom": 0.54, "unenhanced_sommerfeld_coefficient_mJ_per_K2_per_mol_of_atoms": 1.28, "density_g_per_cm3": 7.55, "volume_Å3_per_atom": 25.41, "magnetic_order": "none", "formation_energy_with_spin_orbit_eV_per_atom": -0.724, "band_gap_with_spin_orbit_eV": 0.0, "states_at_fermi_level_with_spin_orbit_per_eV_per_atom": 0.53, "dimensions_of_bonding": 3, "is_polar": false, "nearest_neighbours_Å": {"Y–Au": 3.09, "Y–In": 3.28}, "neighbours": {"Y1": "8 In at 3.28 Å and 4 Y at 3.59 Å [cuboctahedron]", "Y2": "4 Au at 3.09 Å, 4 In at 3.28 Å and 5 Y (1 at 3.55 and 4 at 3.59 Å)", "Au": "8 Y at 3.09 Å and 4 Au at 3.59 Å", "In": "8 Y at 3.28 Å and 4 In at 3.59 Å"}, "shortest_distances_of_other_pairs_Å": {"Au–In": 3.86}, "lowest_mixture_of_other_formulas": [{"formula": "Y5Au2In4", "space_group": "Pbam", "share_of_atoms": 0.611, "formation_energy_eV_per_atom": -0.771, "structure_is_by_analogy": true}, {"formula": "Y3In2", "space_group": "I4/mcm", "share_of_atoms": 0.278, "formation_energy_eV_per_atom": -0.592, "structure_is_by_analogy": true}, {"formula": "YAu", "space_group": "Cmcm", "share_of_atoms": 0.111, "formation_energy_eV_per_atom": -0.957, "structure_is_from": "the Materials Project"}], "energy_above_that_mixture_meV_per_atom": 29}, "repeats": [{"of": "relaxation and ground state", "report": ["VASP relaxed Y₃AuIn₂ again in r²SCAN, from our DFT code's structure but with its own starting spins, with VASP's own PAW files and energies of the elements. Our DFT code's values are in brackets.", "It has space group P4/mmm, with a = 3.606 Å (3.585 Å), c = 11.770 Å (11.864 Å), and no atom shifted by more than 0.009 Å within the cell.", "Formation energy: −0.715 eV per atom (−0.713).", "Volume: 25.50 Å³ per atom (25.41).", "Gap: 0.00 eV (0.00)."], "run_times": {"this_calculation": ["The learned potential PET-OMat, finite-difference Hessian to precondition DFT's relaxation (6 atoms): 12 s on 4 vCPUs (AMD EPYC)."]}}], "notes_on_the_results": {"notes": ["The relaxed crystal is itself among the listed phases, one from Alexandria.", "No lower state came from starting with parallel or opposed spins. The first, coarse run had moments, which died in the relaxation."]}, "run_times": {"relaxation_and_ground_state": ["The learned potential PET-MAD, first guess at the structure, which DFT may not use (6 atoms): 14 s on 4 vCPUs (AMD EPYC).", "Our DFT code, r²SCAN single point, 12 runs: from 7 s (6 atoms, 196 k-points, light settings) to 40 s (12 atoms, 128 k-points, spin-polarised, light settings) on 4 vCPUs (AMD EPYC), summing to 3.4 min.", "Our DFT code, r²SCAN relaxation, 3 runs (6 atoms): from 10 s (588 k-points, 4 steps) to 21 s (256 k-points, spin-polarised, 6 steps) on 16 vCPUs (AMD EPYC), summing to 47 s.", "Our DFT code, r²SCAN single point with band energies (6 atoms, 288 k-points, bands at 149 k-points): 18 s on 4 vCPUs (AMD EPYC).", "Our DFT code, r²SCAN single point with density of states (6 atoms, 128 k-points, 1,024-point k-mesh for the density of states): 18 s on 4 vCPUs (AMD EPYC).", "Our DFT code, r²SCAN+SOC single point with density of states (6 atoms, 128 k-points, 1,024-point k-mesh for the density of states): 17 s on 16 vCPUs (AMD EPYC).", "Together these used 34 vCPU-minutes."]}}